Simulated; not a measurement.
{"formula": "BaAuInGa2", "space_group": "Imm2", "property": "plasma frequency and Fermi velocity", "method": {"name": "r²SCAN", "program": "The DFT code and BoltzTraP2 26.3.1", "known_error": "In our tests on 28 metals, its plasma frequencies missed the measured ones by 13% in the median and were mostly too high, most of all in the magnets Fe and FeSn, at 1.7 and 2.6 times the measured."}, "notes": ["BoltzTraP2 interpolated the bands from 258 irreducible k-points. The sums over the Fermi surface are at 300 K, without spin–orbit coupling. The plasma frequency is Drude's, unscreened. All electrons are taken to have one mean free path λ, which isn't calculated. Correlations that make electrons heavier are left out."], "values": {"plasma_frequency_eV": 5.23, "rms_fermi_velocity_1e5_m_per_s": 8.02, "resistivity_times_mean_free_path_1e-16_ohm_m2": 14.9, "lowest_plasma_frequency_eV": 4.54, "highest_plasma_frequency_eV": 5.55, "resistivity_times_mean_free_path_along_best_axis_1e-16_ohm_m2": 12.7, "resistivity_times_mean_free_path_along_worst_axis_1e-16_ohm_m2": 22.3}, "structure": {"cell": {"a": 4.588, "b": 4.624, "c": 11.459}, "sites": [["Ba", "2a", 0, 0, 0], ["Au", "2a", 0, 0, 0.3802], ["In", "2b", 0, 0.5, 0.2463], ["Ga", "2a", 0, 0, 0.6083], ["Ga", "2b", 0, 0.5, 0.7502]], "relaxed_in": "r²SCAN", "starting_structure": "a calculated one from the Alexandria database"}, "ground_state": {"method": "r²SCAN", "program": "dft", "energy_above_hull_meV_per_atom": 24, "magnetic_order": "none"}, "notes_on_the_results": {"notes": ["The plasma frequency is 5.55 eV along a, 5.54 along b and 4.54 along c, with a root mean square of 5.23. On their own k-mesh, these sums have 0.40 states per eV and atom at the Fermi level.", "The resistivity times λ is 12.7 × 10⁻¹⁶ Ω m² along b, 12.9 along a and 22.3 along c, with a harmonic mean of 14.9."]}, "run_times": {"this_property": ["r²SCAN single point with band energies, 2 runs (5 atoms, 432 k-points): 28 s (bands at 110 k-points) and 46 s (bands at 258 k-points) on 4 vCPUs (AMD EPYC).", "r²SCAN single point with band energies (5 atoms, 432 k-points, bands at 320 k-points): 14 s on 16 vCPUs (AMD EPYC).", "BoltzTraP2, band interpolation and Boltzmann transport, 2 runs (5 atoms, 3 bands): 8 s (110 irreducible k-points) and 8 s (258 irreducible k-points) on 4 vCPUs (AMD EPYC).", "Together these used 9.7 vCPU-minutes."]}}